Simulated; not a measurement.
{"formula": "Na3CeMn2Se6", "space_group": "C2/m", "property": "relaxed structure and formation energy", "method": {"name": "r²SCAN", "program": "dft", "known_error": "On magnetic metals in our tests, it missed measured formation enthalpies by 0.08 eV per atom and volumes by 2% on average. Its competing phases and elements may have used any of our builds. Put on one zero, their energies agreed within 0.13 meV per atom in nine of ten, but about one magnetic run in fifty ended in another state."}, "notes": ["A learned potential took the relaxation's first steps, and DFT finished it. No distortion of lower symmetry was looked for, except any that an order of spins or orbitals brings, so the crystal may be unstable against one.", "The hull is built from a list of measured and predicted phases of these elements, in the same method. Most of those were relaxed by a learned potential and then loosely by DFT, which in a few left the potential's cell as it was.", "In our tests the cohesive energies of 22 transition metals missed by 0.4 eV per atom on average, and a compound carries its elements' errors in proportion.", "The states at the Fermi level are averaged over about 0.1 eV.", "A label such as Na1 counts that element's sites, in the structure's order.", "Our list of phases has no other structure of this formula, so none was compared.", "r²SCAN leaves the 4f electron of trivalent Ce at the Fermi level, which can make an insulator a metal. A partly filled 4f shell has several states in r²SCAN, and a calculation can end in one that is up to 0.1 eV per atom above the lowest.", "Without a U, r²SCAN can turn an insulating sulfide or selenide with moments into a metal, as r²SCAN did GaV₄S₈ in our tests, though most such metals had no gap in HSE06 either.", "r²SCAN can give a metal moments that are too large, or that the real one lacks, and can choose the wrong order.", "The moment on Ce is the spin alone, without the orbital moment, which opposes the spin and is usually larger."], "caution": "Some of these results are doubtful; see the notes after them.", "values": {"formation_energy_eV_per_atom": -1.316, "energy_above_hull_meV_per_atom": 21, "cohesive_energy_eV_per_atom": 3.72, "band_gap_eV": 0.0, "states_at_fermi_level_per_eV_per_atom": 0.34, "unenhanced_sommerfeld_coefficient_mJ_per_K2_per_mol_of_atoms": 0.79, "density_g_per_cm3": 4.69, "volume_Å3_per_atom": 23.42, "magnetic_order": "ferromagnetic", "kind_of_order_is_decided_in_this_method": false, "net_moment_μB_per_formula_unit": 9.0, "dimensions_of_bonding": 3, "is_polar": false, "nearest_neighbours_Å": {"Mn–Se": 2.69, "Ce–Se": 2.85, "Na–Se": 2.9}, "neighbours": {"Na1": "6 Se (2 at 2.90 and 4 at 3.05 Å) [NaSe₆ octahedron, angles 80 to 100°]", "Na2": "6 Se (2 at 2.93, 2 at 3.02 and 2 at 3.06 Å) [NaSe₆ octahedron, angles 80 to 101°]", "Ce": "6 Se at 2.85 Å [CeSe₆ octahedron, angles 86 to 94°]", "Mn": "6 Se at 2.69 Å [MnSe₆ octahedron, angles 85 to 93°]", "Se1": "2 Mn at 2.69 Å, 1 Ce at 2.85 Å and 3 Na (1 at 2.90 and 2 at 3.02 Å)", "Se2": "2 Mn at 2.69 Å, 1 Ce at 2.85 Å and 3 Na (1 at 2.93, 1 at 3.05 and 1 at 3.06 Å)"}, "shortest_distances_of_other_pairs_Å": {"Na–Na": 3.85, "Mn–Mn": 3.94, "Ce–Mn": 3.94}, "lowest_mixture_of_other_formulas": [{"formula": "Na2CeSe3", "space_group": "C2/m", "share_of_atoms": 0.5, "formation_energy_eV_per_atom": -1.682, "structure_is_from": "Alexandria"}, {"formula": "NaMn2Se3", "space_group": "P-3m1", "share_of_atoms": 0.5, "formation_energy_eV_per_atom": -0.992, "structure_is_by_analogy": true}], "energy_above_that_mixture_meV_per_atom": 21}, "structure": {"cell": {"a": 6.824, "b": 11.839, "c": 7.322, "beta": 108.19}, "sites": [["Na", "2a", 0, 0, 0], ["Na", "4g", 0, 0.3375, 0], ["Ce", "2d", 0, 0.5, 0.5], ["Mn", "4h", 0, 0.1671, 0.5], ["Se", "4i", 0.2209, 0, 0.7195], ["Se", "8j", 0.2497, 0.1763, 0.2804]], "relaxed_in": "r²SCAN", "before_relaxation": {"source": "a calculated one from the Alexandria database", "space_group": "C2/m", "cell": {"a": 6.818, "b": 11.824, "c": 7.383, "beta": 108.08}, "sites": [["Na", "2a", 0, 0, 0], ["Na", "4g", 0, 0.3385, 0], ["Ce", "2d", 0, 0.5, 0.5], ["Mn", "4h", 0, 0.1674, 0.5], ["Se", "4i", 0.2164, 0, 0.7164], ["Se", "8j", 0.2489, 0.1781, 0.2835]]}}, "notes_on_the_results": {"notes": ["Through its 6 Se, each Na shares edges with 6 Na, 2 Ce and 4 Mn, and corners with 2 Ce and 4 Mn. Through its 6 Se, Ce shares edges with 6 Na and 6 Mn, and corners with 6 Na. Through its 6 Se, Mn shares edges with 6 Na, 3 Ce and 3 Mn, and corners with 6 Na.", "The formation energy is relative to bcc Na, fcc Ce, antiferromagnetic δ-Mn (lower in r²SCAN than its usual form) and trigonal Se.", "The magnetic order is undecided, since the lowest states are too close to rank with confidence."]}, "run_times": {"relaxation_and_ground_state": ["The learned potential PET-OMat, first guess at the structure, which DFT may not use (12 atoms): 10 s on 4 vCPUs (AMD EPYC).", "r²SCAN single point (12 atoms, 36 k-points, spin-polarised): 26 s on 4 vCPUs (Intel Xeon).", "r²SCAN single point, 24 runs (spin-polarised): from 6 s (12 atoms, 5×5×5 k-mesh, light settings) to 90 s (24 atoms, 180 k-points) on 16 vCPUs, summing to 11 min.", "r²SCAN relaxation (12 atoms, 180 k-points, spin-polarised, 5 steps): 41 s on 16 vCPUs (Intel Xeon).", "r²SCAN single point with band energies, 2 runs (12 atoms, 360 k-points, spin-polarised): 54 s (bands at 18 k-points) and 1.8 min (bands at 227 k-points) on 16 vCPUs (Intel Xeon).", "Together these used 3.9 vCPU-hours."]}}